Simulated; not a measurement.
{"formula": "In3Sb5O12", "space_group": "I-43m", "property": "orbital make-up of the electronic states", "method": {"name": "r²SCAN, with Löwdin's projections of the states", "program": "our DFT code", "known_error": "In our tests on 61 crystals, our DFT code and VASP agreed within 0.05 eV on a centre and 1 point on a share nine times in ten, but another choice of orbitals often changes a share by 10 to 60% of itself, and typically moves a centre by 0.1 eV, or by 0.3 for an early metal's d and 0.7 for a metal's p."}, "notes": ["Our DFT code projects the states on free atoms' orbitals, made orthogonal by Löwdin's method, and our own script averages over energy, so counts and shares are approximate.", "A shell's centre is the mean energy of the middle 80% of its filled states, over all its element's atoms, and its marks are the means around their 10% and 90% points. Its count includes its share of the bonds, so a formally empty shell has one too.", "What a shell has below the lowest energy that is counted, as in the 2s bands of N, O and F, is left out, so its count can be short.", "Energies are from the valence-band top, and states are counted down to −12 eV, or −17 for In 5s and Sb 5s. A shell may have gaps between its marks, so its centre is a mean and needn't be a level. Weight in a distant band can pull a mark far out, and the centre too.", "The shares of the highest filled and the lowest empty state are means over any states that are degenerate with them. Those within 0.3 eV can differ, since a flatter band nearby can outweigh that state.", "The rest of the states lies in shells that aren't named, such as most elements' outer s, or in no orbital, as between the atoms.", "These states are calculated without spin–orbit coupling, which would split In 5p and Sb 5p.", "The remaining notes are on the crystal's structure and ground state.", "The gap in r²SCAN is typically 20 to 30% too narrow, by our tests."], "structure": {"cell": {"a": 10.582}, "sites": [["In", "12d", 0.25, 0.5, 0], ["Sb", "8c", 0.2412, 0.2412, 0.2412], ["Sb", "12e", 0.2836, 0, 0], ["O", "24g", 0.1027, 0.1027, 0.4028], ["O", "24g", 0.138, 0.138, 0.6607]], "relaxed_in": "r²SCAN", "starting_structure": "a calculated one from the Materials Project"}, "values": {"filled_shells": {"In 5s": {"electrons_per_atom": 0.6, "centre_eV": -5.56, "lower_mark_eV": -7.1, "upper_mark_eV": -3.5}, "In 5p": {"electrons_per_atom": 0.7, "centre_eV": -3.9, "lower_mark_eV": -5.4, "upper_mark_eV": -1.8}, "Sb 5s": {"electrons_per_atom": 1.5, "centre_eV": -6.16, "lower_mark_eV": -9.1, "upper_mark_eV": -0.3}, "Sb 5p": {"electrons_per_atom": 1.6, "centre_eV": -3.41, "lower_mark_eV": -5.8, "upper_mark_eV": -0.4}, "O 2p": {"electrons_per_atom": 5.0, "centre_eV": -3.09, "lower_mark_eV": -6.3, "upper_mark_eV": -1.1}}, "shares_within_0.3_eV_of_the_valence_band_top_percent": {"O 2p": 54, "Sb 5s": 22, "Sb 5p": 21, "In 5p": 1, "the rest": 2}, "shares_within_0.3_eV_of_the_conduction_band_bottom_percent": {"Sb 5p": 33, "In 5s": 28, "O 2p": 15, "Sb 5s": 3, "In 5p": 1, "the rest": 20}, "shares_of_the_highest_filled_state_percent": {"O 2p": 51, "Sb 5s": 24, "Sb 5p": 21, "the rest": 3}, "shares_of_the_lowest_empty_state_percent": {"In 5s": 39, "Sb 5p": 27, "O 2p": 11, "Sb 5s": 2, "the rest": 21}}, "ground_state": {"method": "r²SCAN", "program": "our DFT code", "energy_above_hull_meV_per_atom": 6, "magnetic_order": "none"}, "run_times": {"this_property": ["Our DFT code, r²SCAN single point with density of states (40 atoms, 4×4×4 k-mesh, 8×8×8 k-mesh for the density of states): 85 s on 16 vCPUs (AMD EPYC)."]}}